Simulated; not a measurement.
{"formula": "MgAg4Au5", "space_group": "P4/mmm", "property": "optical response and colour of a metal", "method": {"name": "r²SCAN", "program": "dft", "known_error": "In our tests on 21 metals, its reflectance near 633 nm missed the measured one by 4 percentage points in the median, but by 19 to 28 in copper, TiN and AuAl₂, and in an earlier test by 38 in VN."}, "notes": ["The spectrum is that of independent particles, without local fields or spin–orbit coupling. The free electrons' damping isn't calculated, but taken as 0.1 eV. The transitions between bands are smeared by 0.1 eV, and their lifetimes, which would smooth peaks and dips, are left out.", "A reflectance is a flat surface's at normal incidence, and the colour is that of its mirror reflection in daylight. They and ε are means over polarisations. The film is free-standing and has that mean ε, and the sunlight is AM1.5G. The sphere is far smaller than the wavelength, and a value for a range is a mean over photon energy.", "r²SCAN puts the filled d bands of Ag and Au too high, so any transitions from them begin too low, in a true metal by some tenths of an eV.", "The lowest plasmon is taken as the first energy at which ε₁ rises through zero with an ε₂ under 2, or under 5 if that zero is sharp."], "values": {"unscreened_plasma_energy_of_free_electrons_eV": 7.42, "least_unscreened_plasma_energy_over_polarisations_eV": 7.18, "polarisation_of_plasmon_and_onset": "none, as they are those of the mean ε", "lowest_plasmon_eV": null, "interband_onset_eV": null, "reflectance_percent": {"450 nm": 60, "550 nm": 81, "633 nm": 86, "650 nm": 86}, "permittivity_at_633_nm": {"ε1": -17, "ε2": 6.2}, "interband_ε2": {"0.5 eV": 72, "0.75 eV": 30, "1 eV": 20, "1.25 eV": 15, "1.5 eV": 9.2, "2 eV": 5.2, "3 eV": 5.3, "5 eV": 4.1}, "plasmonic_quality_−ε1/ε2_at_633_nm": 2.8, "colour_CIELAB": {"L*": 92, "a*": -2, "b*": 16, "C*": 16}, "sunlight_absorbed_by_an_opaque_piece_percent": 18, "daylight_through_a_10_nm_film_percent": 46, "width_of_hyperbolic_range_eV": 0.0, "absorption_of_a_small_sphere_in_water_um2_per_um3": {"400 to 700 nm": 30, "700 to 1350 nm": 1.8}, "mean_interband_ε2_from_800_to_2500_nm": 24}, "structure": {"cell": {"a": 3.468, "c": 14.594}, "sites": [["Mg", "1a", 0, 0, 0], ["Ag", "2g", 0, 0, 0.2007], ["Ag", "2g", 0, 0, 0.4002], ["Au", "1d", 0.5, 0.5, 0.5], ["Au", "2h", 0.5, 0.5, 0.0979], ["Au", "2h", 0.5, 0.5, 0.2997]], "relaxed_in": "r²SCAN", "starting_structure": "a calculated one from the Alexandria database"}, "ground_state": {"method": "r²SCAN", "program": "dft", "energy_above_hull_meV_per_atom": 35, "magnetic_order": "none"}, "notes_on_the_results": {"notes": ["The free electrons' plasma energy is 7.42 eV (7.2 across c and 7.9 along c). The mean ε₁ first rises through zero at 5.89 eV, but with an ε₂ of 3.3 that is too damped to count as a plasmon. With such a loss a zero counts only if its width is under a fifth of its energy, and this one's width is more than that energy. The mean ε has no plasmon up to 22 eV.", "Up to 8 eV, the mean ε₂ of the transitions between bands has a local peak of 5.3 at 3.0 eV. It is already over 1 at 0.3 eV, the lowest energy that is looked at, so no onset is given.", "At 633 nm, by axis, ε is −16 + 7.8i across c and −19 + 2.9i along c. Depending on the polarisation, it reflects 82% across c and 94% along c, a contrast of 11 points by the unrounded values.", "The absorption of a small sphere of it in water has no strong, clear peak between 0.5 and 5 eV, but rises to 90 μm² per μm³ by 5 eV. The sphere's plasmon needs ε₁ near −3.5 and a small ε₂.", "From 5.78 eV to 6.20 eV, ε₁ is negative for one polarisation and positive for another. But to count as hyperbolic it has to be larger in size than ε₂ in both, and no such range is 0.05 eV wide. Within that stretch it comes nearest at 5.85 eV, where ε is −0.12 + 3.4i across c and 0.12 + 3.1i along c."]}, "run_times": {"this_property": ["r²SCAN single point with independent-particle optics (10 atoms, 324 k-points, 162-point k-mesh for the optics, 146 bands, k·p interpolation between the k-points): 1.9 min on 4 vCPUs (Intel Xeon)."]}}